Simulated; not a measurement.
{"step": "BF2* → BF* + F*", "face": "Mo(110)", "about": "Part of a network of reactions for the thermal atomic layer deposition of Mo on itself. The slab was cut from the crystal at rev-vdW-DF2's lattice (a = 3.149 Å), and is 6.7 Å thick, with its lowest 50% of atoms held. In rev-vdW-DF2's tests of this slab with Cl, CO and an adatom, a finer k-mesh than the energies' moved an energy of adsorption by up to 0.03 eV (1.5%), a wider cell (where the site was the same) by 0.02 eV (0.8%), and more held layers by 0.02 eV (0.9%), where the percentages are of those energies' mean size. ", "method": "Plane-wave PAW DFT in our DFT code. rev-vdW-DF2 made the structures and vibrations, from starts that learned potentials proposed, and r²SCAN+rVV10, optB88-vdW and RPBE are single points on those structures. optB88-vdW is close kin to rev-vdW-DF2, so their agreement shows little, and RPBE has no dispersion, so it binds large fragments too weakly. A star marks what is adsorbed. Each fragment is alone in its cell on a clean face, where a film that grows is crowded and rough. Energies are electronic, with no zero-point energy unless they say so. The slab is Mo64, with its lowest 32 atoms held, in a cell of 1.12 nm² by 22.5 Å, with a dipole correction. Its k-mesh is 2×2 shifted for structures and 3×3 for energies, which are extrapolated from a Gaussian smearing of 0.2 eV. Each energy had a search for lower electronic states. rev-vdW-DF2's also tested for a magnet, and the other methods have spin only where it found one. Wavenumbers are with the slab held still, so by the reduced mass the stretch of a bond to one of its atoms is too low, by up to about half where that atom is much the lighter. Reactants and products are each at their lowest found, and apart, from runs that aren't among those timed here. Atoms count as bonded within 1.22 times the sum of their covalent radii plus 0.1 Å, and hollows of different stacking aren't told apart.", "search": "The learned potential PET-MAD began 18 scans and 40 guesses with the bonds half made, and refined the lowest, which it also tried at 24 other places. Another learned potential climbed from 32 copies of the lowest tops. DFT tried 2 of the lowest paths, and a lower one may exist. Moves between sites and conformers are taken to be faster than the step. One calculator jumped between all these structures, which is the likely cause of any warning on its trajectory's energy.", "known_errors": ["Against 15 barriers of small molecules on Ru, Rh, Ir and NiAl, derived from measurements (three are those of functionals that match molecular beams, one of them RPBE), the mean absolute error was 0.41 eV (46% of the mean size) in rev-vdW-DF2, 0.50 (55%) in r²SCAN+rVV10, 0.35 (39%) in optB88-vdW and 0.16 (18%) in RPBE. On average rev-vdW-DF2 put the 7 from the gas 0.56 eV (77%) too low, the 5 splittings on the surface 0.29 eV (31%) too low and the 3 recombinations 0.28 eV (22%) too high. In rev-vdW-DF2, 29 differences between them of over 0.2 eV (0.87 on average) were 58% off, and 86% had the right sign. So rev-vdW-DF2 missed our pass mark (0.2 eV and 25%, with differences under 50% off and 85% right in sign). RPBE met it. Trends between faces are barely tested. No measured case had a halogen, a precursor or a large ligand, or was on Mo or a silicide.", "A random 162 steps were searched again on PET-MAD alone, about three times as hard and from another seed. In rev-vdW-DF2 its top was over 0.1 eV lower (about 14% of a typical barrier) in 24, and that much higher in 11. Only 10 of the lower ones were converged saddles that lead to the products, and those were at most 0.5 eV lower.", "As a test of the program alone, VASP made r²SCAN+rVV10 single points on the same structures for 1099 steps of smaller fragments without spin. Its barriers differed from our DFT code's by a mean 0.004 eV (0.6% of their mean size), and by at most 0.03."], "outcome": "The top is a saddle that was converged on DFT's forces, with a negative curvature along its mode. DFT relaxations from its two sides gave the structures before and after it. Those could stop at 0.05 eV/Å, so either may be a shelf and no true minimum.", "top_above_the_reactants_eV": {"rev-vdW-DF2": 0.28, "r²SCAN+rVV10": 0.28, "optB88-vdW": 0.29, "RPBE": 0.4, "range": "0.12 eV, 38% of their mean size (0.01 eV without RPBE)"}, "reaction_energy_eV": {"rev-vdW-DF2": -0.52, "r²SCAN+rVV10": -0.61, "optB88-vdW": -0.51, "RPBE": -0.43, "range": "0.18 eV, 35% of their mean size (0.10 eV without RPBE)", "signs": "agree"}, "rates": {"about": "By transition-state theory, at kT/h over the highest in free energy of the top and the two sides, with no tunnelling, diffusion or count of equivalent paths. Where two fragments meet, a constant is per site, and is to be multiplied by both coverages. The adsorbate's atoms vibrate harmonically on a rigid slab, with imaginary modes and those under 50 cm⁻¹ raised to that, which understates the entropy of what is loosely bound.", "°C": [200, 300, 400], "forward": {"rev-vdW-DF2_zero_point_change_to_the_top_eV": -0.05, "rev-vdW-DF2_prefactor_over_the_top_at_300_°C_per_s": "1.7e+12", "log10_rate_constant_per_s": {"rev-vdW-DF2": [9.7, 10.2, 10.5], "r²SCAN+rVV10": [9.7, 10.2, 10.5], "optB88-vdW": [9.6, 10.1, 10.5], "RPBE": [8.4, 9.1, 9.6], "range": [1.3, 1.1, 0.9], "range_without_RPBE": [0.1, 0.1, 0.0]}}, "backward": {"rev-vdW-DF2_zero_point_change_to_the_top_eV": -0.01, "rev-vdW-DF2_prefactor_over_the_top_at_300_°C_per_s": "4.9e+12", "log10_rate_constant_per_s": {"rev-vdW-DF2": [4.3, 5.8, 6.8], "r²SCAN+rVV10": [3.3, 5.0, 6.1], "optB88-vdW": [4.3, 5.8, 6.8], "RPBE": [4.0, 5.5, 6.6], "range": [1.0, 0.8, 0.7], "range_without_RPBE": [1.0, 0.8, 0.7]}}}, "in_rev-vdW-DF2": {"apart": {"BF2*": "F to 1 Mo; B to 2 Mo", "BF*": "B to 4 Mo", "F*": "F to 3 Mo"}, "along_the_path": {"before": {"eV_against_the_top_on_the_structures_mesh": -0.26, "parting_F1–B2_Å": 1.39, "bonded": "F to 1 Mo; B to 2 Mo"}, "top": {"eV_against_the_top_on_the_structures_mesh": 0.0, "parting_F1–B2_Å": 1.86, "bonded": "F to 2 Mo; B to 3 Mo"}, "after": {"eV_against_the_top_on_the_structures_mesh": -0.84, "parting_F1–B2_Å": 3.34, "bonded": "F to 3 Mo; B to 4 Mo"}}, "at_the_top": {"bonds_to_the_slab_Å": {"F1–Mo(s)": [2.21, 2.26], "B2–Mo(s)": [2.26, 2.41, 2.55]}, "own_bonds_Å": {"F1–B2": 1.86, "B2–F3": 1.32}, "bader_charge_e": -0.87, "bader_charges_e": {"F1": -0.73, "B2": 0.7, "F3": -0.84}, "work_function_eV": {"clean": 4.84, "with_it": 5.08}, "d_band_centre_of_the_bonded_atoms_when_clean_eV": -0.21, "largest_move_of_a_slab_atom_Å": 0.1, "wavenumbers_cm-1": "268i 95 117 169 211 230 309 436 1236", "structure_Å": "F1 0.00 0.00 1.80; B2 -0.61 1.76 1.72; F3 -0.80 1.96 3.01; Mo(s) -1.36 -0.03 0.06; Mo(s) 1.45 -0.09 0.08; Mo(s) -2.19 2.48 0.05; Mo(s) 0.58 2.58 -0.02"}}, "run_times": ["a search for a fragment's poses with the learned potential PET-MAD (67 atoms): 381 s on 16 vCPUs (Intel Xeon).", "a search for a step's saddles with the learned potential PET-MAD (67 atoms): 352 s on 16 vCPUs (AMD EPYC).", "rev-vdW-DF2 search for a saddle and its ends in our DFT code, with the learned potential PET-MAD choosing the steps, 2 runs (67 atoms): 599 to 1,558 s each on 16 vCPUs (AMD EPYC, Intel Xeon).", "rev-vdW-DF2 relaxation of a slab in our DFT code (64 atoms): 29 s on 16 vCPUs (AMD EPYC).", "rev-vdW-DF2 single point on a slab in our DFT code, with a search for lower electronic states, 3 runs (64 to 67 atoms): 19 to 398 s each on 16 vCPUs (AMD EPYC, Intel Xeon).", "r²SCAN+rVV10 single point on a slab in our DFT code, with a search for lower electronic states, 2 runs (64 to 67 atoms): 123 to 633 s each on 16 vCPUs (AMD EPYC, Intel Xeon).", "optB88-vdW single point on a slab in our DFT code, with a search for lower electronic states, 2 runs (64 to 67 atoms): 37 to 46 s each on 16 vCPUs (AMD EPYC).", "RPBE single point on a slab in our DFT code, with a search for lower electronic states, 2 runs (64 to 67 atoms): 32 to 36 s each on 16 vCPUs (AMD EPYC).", "searches for saddles and their ends with a learned potential, and not DFT (67 atoms): 15 s on one shared H100.", "rev-vdW-DF2 force constants of an adsorbate by finite differences in our DFT code (67 atoms): 202 s on 16 vCPUs (AMD EPYC)."]}